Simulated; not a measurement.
{"property": "adsorption energy", "adsorbate": "Fe(iPr-amd)2", "adsorbate_name": "bis(N,N'-diisopropylacetamidinato)iron", "adsorbate_formula": "C16H34FeN4", "surface": "α-cristobalite SiO₂(101) with 4.9 single silanols per nm²", "series": ["Adsorption of compounds of Fe on α-cristobalite SiO₂(101) with 4.9 single silanols per nm², changing the ligands", "Adsorption of the compounds M(iPr-amd)2 on α-cristobalite SiO₂(101) with 4.9 single silanols per nm², changing the central atom M", "Adsorption of Fe(iPr-amd)2 on the metals, nitrides and oxides that meet in selective deposition, changing the surface"], "definition": "The energy of the slab with one adsorbate, less those of the relaxed clean slab and the free adsorbate, so that a negative one means binding. It has no zero-point, thermal or spin–orbit term.", "method": "Plane-wave PAW DFT, with a dipole correction and Gaussian smearing of 0.01 eV, extrapolated to none. r²SCAN+rVV10 relaxed the slabs at a cutoff of 570 eV with the Γ point. rev-vdW-DF2, RPBE-D3, HSE06-D3 and ωB97M-V are self-consistent single points on those structures, at 510 eV (570 for ωB97M-V). D3 is the dftd3 library's, with zero damping for RPBE and Becke–Johnson damping for HSE06. The free adsorbate is in a box, at Γ, relaxed from a conformer that the learned potential OrbMol chose. The DFT code's cutoffs are the middle of a smooth edge, and its single points have its search for lower electronic states. Its runs with the adsorbate are spin-polarised, with a free moment.", "slab": "The slab was cut from the bulk crystal, with two sheets of tetrahedra. Its lowest layers are held at the bulk's places, and their cut bonds are capped with H. Its top was annealed with the learned potential PET-MAD-S 1.6, and r²SCAN+rVV10 then chose among several forms. Its cell has 64 O, 32 Si and 16 H, and one adsorbate on one side, which is 0.61 per nm².", "search": "The learned potential PET-MAD with D3 and another learned potential proposed poses from 240 starts and 48 further moves. DFT took a few steps in 10 trials, and went on to relax 4. The search was for the whole molecule, and didn't look for its reactions, whose products may lie much lower. Starts were put in contact, so a barrier may lie between the gas and a structure here.", "known_errors": "Against 14 measured energies of small molecules on hydroxylated silica, r²SCAN+rVV10 failed our check. It missed them by 0.51 eV on average (95% of their mean), mostly binding too strongly, and changes between like cases by 0.30 eV (326%). The other methods' errors in the energies were 83% in rev-vdW-DF2, 78% in RPBE-D3, 101% in HSE06-D3 and 93% in ωB97M-V. All but one of those cases set a powder against the best site of a small patch of glass, which has deep hollows and strained Si. They leave out additions across a Si–O bond, by a rule made after the first results. On quartz, the one crystal, r²SCAN+rVV10's error was 5%. None of those adsorbates had Fe. In 76 adsorptions of molecules on silicon and, less often, its oxide and nitride, mostly weak ones, the mean differences from our values corrected to CCSD(T) were 8% (0.05 eV) for r²SCAN+rVV10, 10% for rev-vdW-DF2, 12% for ωB97M-V, 15% for RPBE-D3 and 17% for HSE06-D3. In 70 random cases, two searches that were at least as thorough as this one differed by over 0.05 eV in five (by up to 1.2 eV, or about 50%), and in a sixth only one of them found a minimum with the molecule whole. So a lower structure is missed in a few per cent or more. In 25 cases, 1.3 to 2 times the area moved the energy by 0.02 eV on average (1%), and 0.19 at most. In 27 cases on nine crystalline faces, a slab half as thick again moved it by 0.01 eV on average (1%) and 0.08 at most, but on rutile TiO₂(110) the thickness moved it by up to 0.3 eV (12%).", "adsorption_energy_eV": {"r²SCAN+rVV10": -1.26, "rev-vdW-DF2": -1.0, "RPBE-D3": -1.1, "HSE06-D3": -1.32, "ωB97M-V": -1.35}, "agreement": "The 5 functionals agree on the sign. They span 0.35 eV, or 28% of r²SCAN+rVV10's value.", "log10_of_the_desorption_rate_per_s": {"about": "Only an estimate, which takes the binding energy for the barrier. Its prefactor of 1e16 per second is assumed, and could be off by two or three powers of ten. Each 0.1 eV of error in the energy is about another, and r²SCAN+rVV10 mostly binds too strongly, so the true rate is probably higher, and may lie outside the range. A reaction may come first.", "150 °C": {"r²SCAN+rVV10": 1, "range_over_the_functionals": [0, 4]}, "300 °C": {"r²SCAN+rVV10": 5, "range_over_the_functionals": [4, 7]}}, "in_r²SCAN+rVV10": {"geometry": {"about": "A bond here is a distance within 0.4 Å of the sum of two covalent radii, or 0.3 Å with H.", "binding": "No atom of it is within bonding distance of the surface. It accepts 3 hydrogen bonds.", "hydrogen_bonds_ang": [{"surface O–H···N": 1.8}, {"surface O–H···N": 1.97}, {"surface O–H···N": 2.1}], "height_of_its_lowest_C_over_the_outermost_O_ang": 1.06, "its_most_changed_bonds_free_and_adsorbed_ang": {"Fe–N": [[2.02, 2.166], [2.021, 2.086], [2.02, 2.032], [2.02, 2.019]], "C–N": [[1.447, 1.473], [1.447, 1.468], [1.447, 1.467], [1.33, 1.344]], "C–C": [[1.529, 1.519], [1.523, 1.518], [1.524, 1.528], [1.529, 1.525]]}, "largest_move_in_the_slab_but_for_H_ang": {"O": 0.41}, "shortest_distance_to_its_periodic_images_ang": 3.6}, "parts_of_the_energy_eV": {"straining_the_slab": 0.33, "straining_the_adsorbate": 0.36, "between_its_periodic_images_without_the_slab": -0.03, "joining_the_two_in_those_shapes": -1.92}, "rVV10's_term_within_the_whole_eV": -0.77, "bader_charges_e": {"net_on_the_adsorbate's_atoms": 0.13, "at_its_closest_bonds_before_and_after": {"surface H (which had bonds to 1 O)": [0.62, 0.63], "adsorbate N (which had bonds to 2 C and 1 Fe)": [-1.31, -1.3]}}, "dipole_of_the_free_adsorbate_debye": 0.17, "shift_of_the_vacuum_level_on_adsorption_eV": -0.99, "moments_muB": {"free_adsorbate": 4.0, "clean_slab": 0.0, "slab_with_the_adsorbate": 4.0, "of_which_on_the_adsorbate_by_hirshfeld": 3.96}, "other_relaxed_structures": [{"binding": "No atom of it is within bonding distance of the surface. It accepts 1 hydrogen bond.", "energy_from_the_same_zero_eV": -1.19}], "structure": {"about": "In Å, from the slab's nearest atom, with z along the outward normal.", "cell_ang": [[12.857, 0.0, 0.0], [-2.052, 12.692, 0.0], [0.0, 0.0, 32.0]], "adsorbate": ["Fe 0.69 1.18 2.20", "C -2.03 -1.50 0.66", "C -0.89 -1.87 1.60", "C -1.40 -2.08 3.02", "N 0.16 -0.83 1.59", "C 1.42 -1.18 1.87", "C 1.87 -2.61 1.93", "N 2.23 -0.13 2.07", "C 3.55 -0.32 2.70", "C 3.38 -0.74 4.16", "C 4.36 0.96 2.63", "H -2.35 -0.47 0.81", "H -2.90 -2.15 0.84", "H -1.75 -1.63 -0.38", "H -0.47 -2.81 1.24", "H -2.09 -2.93 3.06", "H -0.59 -2.26 3.73", "H -1.94 -1.19 3.36", "H 2.94 -2.70 2.06", "H 1.36 -3.14 2.74", "H 1.60 -3.11 1.00", "H 4.11 -1.10 2.16", "H 4.36 -0.89 4.63", "H 2.85 0.04 4.71", "H 2.81 -1.67 4.26", "H 3.80 1.78 3.09", "H 5.30 0.84 3.16", "H 4.59 1.23 1.60", "C 2.92 3.89 0.67", "C 1.89 4.33 1.70", "C 2.58 4.78 2.98", "N 0.95 3.23 1.95", "C -0.18 3.44 2.65", "C -0.75 4.79 2.95", "N -0.77 2.31 3.02", "C -2.01 2.27 3.78", "C -3.15 1.74 2.92", "C -1.80 1.43 5.03", "H 3.61 4.71 0.44", "H 3.50 3.05 1.04", "H 2.44 3.59 -0.27", "H 1.35 5.18 1.27", "H 1.86 5.12 3.73", "H 3.15 3.95 3.42", "H 3.27 5.60 2.77", "H -1.79 4.84 2.62", "H -0.74 4.99 4.02", "H -0.19 5.58 2.45", "H -2.27 3.29 4.11", "H -4.09 1.73 3.49", "H -2.94 0.72 2.60", "H -3.29 2.35 2.03", "H -1.47 0.42 4.76", "H -1.03 1.86 5.67", "H -2.72 1.34 5.61"], "nearest_atoms_of_the_slab": ["H 0.00 0.00 0.00", "H 0.05 3.49 0.22", "H 2.90 0.58 0.21", "O 2.33 2.20 -2.19", "O -1.71 -0.63 -2.62", "O 3.51 0.42 -0.53", "O -0.55 3.99 -0.36", "O 3.72 -2.70 -0.75", "O -0.01 0.53 -0.83", "O 1.16 5.59 -1.72", "Si -0.19 -0.22 -2.25", "H -2.67 3.62 -0.48", "O 5.31 6.75 -0.68", "O -5.59 -2.37 -0.30", "H 3.63 -1.74 -0.66", "O -4.20 -0.74 -1.75", "O -0.49 -3.96 -1.74", "Si 3.66 1.35 -1.85", "O 0.64 -1.61 -2.28", "O -3.60 3.64 -0.76", "O 3.66 5.75 -2.48", "O 4.91 2.37 -1.74", "Si -0.12 4.60 -1.80", "Si -3.18 0.02 -2.75", "O -3.08 -4.07 -2.18", "Si 5.20 6.12 -2.18", "O 0.15 3.44 -2.90", "H 6.20 6.97 -0.37"]}}, "orbital_levels_from_the_vacuum_eV": {"about": "A thin slab's edges differ from a thick crystal's, and may be those of either face. An empty level within 1.2 eV of the vacuum is left out.", "r²SCAN+rVV10": {"clean_slab_over_the_whole_zone": {"highest_filled": -8.31, "lowest_empty": -1.59}, "free_adsorbate": {"highest_filled": -3.19, "lowest_empty": -1.8}, "with_the_adsorbate_on_the_mesh": {"highest_filled": -3.96, "lowest_empty": -2.49, "shares_of_those_on_the_adsorbate": [0.97, 0.99]}}, "HSE06": {"clean_slab_over_the_whole_zone": {"highest_filled": -9.17, "lowest_empty": -1.4}, "free_adsorbate": {"highest_filled": -4.51}, "with_the_adsorbate_on_the_mesh": {"highest_filled": -5.12, "shares_of_those_on_the_adsorbate": [0.97]}}}, "runs_below": "They are those on the slab with its adsorbate, and any that ran out of memory. The references' had like inputs, and are left out with their warnings. The first steps were stopped after six on purpose, which the DFT code can call a failure.", "run_times": ["relaxations with a learned potential, and not DFT (167 atoms): 84 s on one shared H100.", "search for poses with the learned potential PET-MAD-S 1.6.0 and D3 (167 atoms): 3,464 s on 16 vCPUs (AMD EPYC).", "r²SCAN+rVV10 first steps from several poses in the DFT code, 3 runs (167 atoms): 562 to 1,083 s each on 8 vCPUs (AMD EPYC).", "run in the DFT code that needed more memory, 5 runs: 67 to 1,946 s each on 8 vCPUs (AMD EPYC).", "r²SCAN+rVV10 relaxation, 3 runs (167 atoms): 278 to 541 s each on 16 vCPUs (AMD EPYC).", "r²SCAN+rVV10 relaxation (167 atoms): 382 s on 8 vCPUs (AMD EPYC).", "r²SCAN+rVV10 single point, 2 runs (167 atoms): 245 to 335 s each on 16 vCPUs (AMD EPYC).", "rev-vdW-DF2 and RPBE single points (167 atoms): 407 s on 8 vCPUs (AMD EPYC).", "HSE06 single point (167 atoms): 34 s on one H200.", "ωB97M-V single point (167 atoms): 108 s on one H200."]}